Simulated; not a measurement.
{"formula": "TiO2", "space_group": "P4_2/mnm", "property": "a dopant's or impurity's charge states, levels and formation energy", "of": {"defect": "interstitial C"}, "series": ["Guests between the atoms in TiO2 (P4_2/mnm)", "C between the atoms in different crystals"], "results": {"r²SCAN": {"method": {"name": "r²SCAN supercell at one k-point, searched from several starting structures in PBEsol, corrected for its size, and set against HSE06's band edges, with the energies of the states that are stable or nearly so from a larger supercell of 192 atoms", "program": "VASP 6.6.1 for the supercells and the alignment of the band edges, and our DFT code for the host's permittivities, gap in HSE06 and competing phases, with our own scripts for the search, the relaxations and the size correction", "known_error": "As it's run here, against 10 measured levels of interstitials (all in Si or Ge), this method was 0.08 eV off on average, or 7% of the gap (18% at worst), where guessing mid-gap is 27% off. Any that it didn't find in the gap (2) count as at its edge. That passed our mark. The tests of the method as it's run here weren't blind: the calculation, and our rules for which values count, were refined after results on those cases had been seen, though nothing was fitted to them. Formation energies were checked only for 8 interstitial 3d metals in Si, and were 0.43 eV (16%) from measured ones on average, and mostly too low.", "formation_energies": "They are VASP's, all lowered by 0.46 eV, which is our DFT code's difference from it on single points at a charge of +4, each with its own elements. That is because VASP's PAW files here are lighter. The codes' difference can change with the guest's valence and bonds, so at another charge most of that shift may not apply."}, "values": {"host_band_gap_in_HSE06_eV": 3.38, "stable_charges": null, "transition_levels": [{"charges": "+4/+3", "rests_on": "the carrier's orbital in the distorted cell without it, which avoids self-interaction", "above_valence_band_eV": 3.09, "below_conduction_band_eV": 0.29, "kind": "electron localised at the defect"}, {"charges": "+3/+2", "above_valence_band_eV": null, "below_conduction_band_eV": null}], "formation_energy_with_fermi_level_at_valence_band_top_eV": {"+4": -7.69, "+3": -4.6, "+2": null}, "formation_energy_with_fermi_level_in_mid_gap_eV": -0.93, "growth_for_these_energies": {"favours_the_defect": "most", "chemical_potentials_from_elements_at_0_K_eV": {"C": 0.0}, "in_equilibrium_with": ["elemental C"]}, "unpaired_electrons": {"+4": 0, "+3": 1}, "capture_of_a_carrier": {"charge_before": 3, "captures": "hole", "zero_phonon_line_eV": 3.09, "relaxation_energy_eV": 0.77, "mean_phonon_energy_meV": 87, "huang_rhys_factor": 8.8, "classical_barrier_to_nonradiative_capture_eV": 1.76, "emission_peak_if_radiative_eV": 2.32, "emission_width_at_300_K_eV": 0.63}}, "bader_charges": {"method": "Bader's partition of r²SCAN's density in our DFT code, on VASP's structures and spins, in units of e. They are usually much smaller than formal charges.", "by_the_cell's_charge": {"+4": {"guest": 2.35, "nearest_neighbours": [{"element": "O", "count": 3, "mean_charge": -1.26, "in_the_perfect_crystal": -1.19}]}, "0": {"guest": 0.67, "nearest_neighbours": [{"element": "O", "count": 2, "mean_charge": -1.24, "in_the_perfect_crystal": -1.19}]}}}, "second_code": {"method": "Our DFT code repeated the stable states in r²SCAN as single points on VASP's structures and spins, with its own PAW files and its own energies of the elements. It then searched each for a lower electronic state, with the spin free and the atoms held. The structures, the band edges, any change in a larger supercell and any hydrogen-like estimate are taken from the first calculation, so those aren't checked. For a localised carrier only the closed shell at its structure was repeated, since its energy is taken from that.", "levels_above_valence_band": {"(+4/+3)": {"VASP_eV": 3.09, "dft_eV": 3.12, "difference_as_percent_of_the_gap": 1.0}}, "formation_energy_from_the_elements_in_mid_gap": {"dft_eV": -0.93, "difference_as_percent": -95.0}, "search_by_charge": {"+4": "It found no state more than 0.05 eV lower.", "0": "It found no state more than 0.05 eV lower."}}}, "HSE06": {"method": {"name": "HSE06 supercell at one k-point, with the atoms relaxed from where r²SCAN left them after a search in PBEsol, and corrected for its size, with r²SCAN's changes of energy in a larger supercell of 192 atoms", "program": "Our DFT code, after the semilocal runs in VASP 6.6.1, with our own scripts for the search, the relaxations and the size correction", "known_error": "As it's run here, against 9 measured levels of interstitials (all in Si or Ge), this method was 0.13 eV off on average, or 12% of the gap (28% at worst), where guessing mid-gap is 26% off. Any that it didn't find in the gap (2) count as at its edge. That missed our pass mark, since it lacked over a fifth of the levels. It gave no value for 1 more. The tests of the method as it's run here weren't blind: the calculation, and our rules for which values count, were refined after results on those cases had been seen, though nothing was fitted to them."}, "values": {"host_band_gap_eV": 3.42, "stable_charges": null, "transition_levels": [{"charges": "+4/+3", "above_valence_band_eV": 3.02, "below_conduction_band_eV": 0.4}, {"charges": "+3/+2", "above_valence_band_eV": null, "below_conduction_band_eV": null}, {"charges": "+2/+1", "above_valence_band_eV": null, "below_conduction_band_eV": null}, {"charges": "+1/0", "above_valence_band_eV": null, "below_conduction_band_eV": null}], "capture_of_a_carrier": {"charge_before": 3, "captures": "hole", "zero_phonon_line_eV": 3.02, "relaxation_energy_eV": 1.07, "mean_phonon_energy_meV": 85, "huang_rhys_factor": 12.6, "classical_barrier_to_nonradiative_capture_eV": 0.89, "emission_peak_if_radiative_eV": 1.95, "emission_width_at_300_K_eV": 0.73}}}, "DD-RSH-CAM": {"method": {"name": "DD-RSH-CAM supercell at one k-point, with the atoms relaxed from where r²SCAN left them after a search in PBEsol, and corrected for its size, with r²SCAN's changes of energy in a larger supercell of 192 atoms", "program": "Our DFT code, after the semilocal runs in VASP 6.6.1, with our own scripts for the search, the relaxations and the size correction", "known_error": "As it's run here, against 9 measured levels of interstitials (all in Si or Ge), this method was 0.23 eV off on average, or 20% of the gap (54% at worst), and mostly too high, where guessing mid-gap is 26% off. Any that it didn't find in the gap (2) count as at its edge. That missed our pass mark, since it lacked over a fifth of the levels. It gave no value for 1 more. The tests of the method as it's run here weren't blind: the calculation, and our rules for which values count, were refined after results on those cases had been seen, though nothing was fitted to them."}, "values": {"host_band_gap_eV": 4.12, "stable_charges": null, "transition_levels": [{"charges": "+4/+3", "above_valence_band_eV": 3.16, "below_conduction_band_eV": 0.96}, {"charges": "+3/+2", "above_valence_band_eV": null, "below_conduction_band_eV": null}, {"charges": "+2/+1", "above_valence_band_eV": null, "below_conduction_band_eV": null}, {"charges": "+1/0", "above_valence_band_eV": null, "below_conduction_band_eV": null}], "capture_of_a_carrier": {"charge_before": 3, "captures": "hole", "zero_phonon_line_eV": 3.16, "relaxation_energy_eV": 1.23, "mean_phonon_energy_meV": 84, "huang_rhys_factor": 14.7, "classical_barrier_to_nonradiative_capture_eV": 0.75, "emission_peak_if_radiative_eV": 1.92, "emission_width_at_300_K_eV": 0.79}}}}, "formation_energy_from_the_elements_in_mid_gap": {"about": "The guest comes from its element at 0 K, and any atom that it replaces returns to its own, so no compound limits their chemical potentials. The Fermi level is in the middle of HSE06's gap, and each method has its own lowest charge there. The elements have r²SCAN's structures and magnetic orders in each method, but for weak moments and moves worth under 0.05 eV, and any change that r²SCAN found in a larger supercell is added in each. Unless it's noted otherwise, the r²SCAN and rev-vdW-DF2 values are VASP's, shifted by our DFT code's difference from it on single points in r²SCAN. The HSE06 value comes from the same code and supercells as its levels, with no dispersion forces. The rev-vdW-DF2 value comes from single points in VASP on r²SCAN's structures and spins, at each charge within 0.5 eV of the lowest in r²SCAN. HSE06's and rev-vdW-DF2's formation energies haven't been checked against measurements. The shift of VASP's values is 0.46 eV downwards.", "r²SCAN": {"program": "VASP, shifted towards our DFT code", "charge": 4, "energy_eV": -0.93}, "HSE06": {"program": "our DFT code", "charge": 4, "energy_eV": -1.78, "by_charge_with_fermi_level_at_valence_band_top_eV": {"+4": -8.62, "+3": -5.6}}, "rev-vdW-DF2": {"program": "VASP, shifted towards our DFT code", "charge": 4, "energy_eV": -0.81}, "agreement": {"on_the_sign": "they agree", "spread_eV": 0.97, "spread_as_percent_of_the_mean_size": 83}}, "explaining_quantities": {"about": "These are for the first supercell, and the charges that came out stable, except those whose energy is only an estimate. Each functional relaxes from the last one's structure, and stops once it's predicted to gain under 8 meV more (16 in r²SCAN, after its first step), so distances may be a few hundredths of an Å off its own minimum, or still the last one's. One k-point can split bonds that should be equal, by as much as 6% for a soft centre in a narrow gap, and so a splitting of that size doesn't show a real distortion. A guest's move off its site may be false too. Orbitals are Kohn–Sham ones at the supercell's one k-point, which misses the band edges, and count from that functional's own valence-band top with no correction for the cell's charge, so they aren't transition levels. The nearest atoms needn't all be bonded.", "host_band_edges_on_r²SCAN's_structure_with_the_mean_potentials_aligned": {"r²SCAN": {"valence_band_top_eV": 0.0, "conduction_band_bottom_eV": 2.19}, "HSE06": {"valence_band_top_eV": -0.63, "conduction_band_bottom_eV": 2.75}}, "r²SCAN": {"moments_and_shares": "within VASP's atomic spheres", "by_charge": {"+4": {"is_settled": false, "nearest_atoms_Å": {"O": [1.29, 1.3, 1.3, 2.59]}, "largest_move_of_a_host_atom_Å": 1.9, "the_cell's_moment_μB": 0, "highest_filled_orbital": {"eV": -0.21, "percent_on_the_guest": 0}, "lowest_empty_orbital": {"eV": 2.47, "percent_on_the_guest": 0}}, "+3": {"is_settled": false, "nearest_atoms_Å": {"O": [1.29, 1.3, 1.3, 2.6]}, "largest_move_of_a_host_atom_Å": 1.92, "percent_of_the_trapped_carrier_on_the_guest": 0}, "0": {"is_settled": false, "nearest_atoms_Å": {"O": [1.38, 1.38], "Ti": [2.07, 2.24]}, "largest_move_of_a_host_atom_Å": 0.65, "the_cell's_moment_μB": 0, "highest_filled_orbital": {"eV": 1.91, "percent_on_the_guest": 16}, "lowest_empty_orbital": {"eV": 2.46, "percent_on_the_guest": 0}}}}, "HSE06": {"moments_and_shares": "Hirshfeld's and Voronoi's, in our DFT code", "by_charge": {"+4": {"is_settled": false, "nearest_atoms_Å": {"O": [1.28, 1.28, 1.29, 2.58]}, "largest_move_of_a_host_atom_Å": 1.89, "the_cell's_moment_μB": 0, "highest_filled_orbital": {"eV": -0.21, "percent_on_the_guest": 0}, "lowest_empty_orbital": {"eV": 3.73, "percent_on_the_guest": 0}}, "+3": {"is_settled": false, "nearest_atoms_Å": {"O": [1.28, 1.28, 1.29, 2.59]}, "largest_move_of_a_host_atom_Å": 1.93, "the_cell's_moment_μB": 1, "moment_on_the_guest_μB": 0.0, "highest_filled_orbital": {"eV": 2.09, "percent_on_the_guest": 0}, "lowest_empty_orbital": {"eV": 3.72, "percent_on_the_guest": 0}}}}, "DD-RSH-CAM": {"moments_and_shares": "Hirshfeld's and Voronoi's, in our DFT code", "by_charge": {"+4": {"is_settled": false, "nearest_atoms_Å": {"O": [1.28, 1.28, 1.28, 2.57]}, "largest_move_of_a_host_atom_Å": 1.89, "the_cell's_moment_μB": 0, "highest_filled_orbital": {"eV": -0.21, "percent_on_the_guest": 0}, "lowest_empty_orbital": {"eV": 4.41, "percent_on_the_guest": 0}}, "+3": {"is_settled": false, "nearest_atoms_Å": {"O": [1.27, 1.28, 1.28, 2.57]}, "largest_move_of_a_host_atom_Å": 1.93, "the_cell's_moment_μB": 1, "moment_on_the_guest_μB": 0.0, "highest_filled_orbital": {"eV": 1.54, "percent_on_the_guest": 0}, "lowest_empty_orbital": {"eV": 4.41, "percent_on_the_guest": 0}}}}}, "structure": {"host": {"relaxed_in": "r²SCAN", "relaxed_by": "our DFT code", "cell": {"a": 4.596, "c": 2.953}, "sites": [["Ti", "2a", 0, 0, 0], ["O", "4f", 0.3046, 0.3046, 0]], "starting_structure": "a measured one from the Crystallography Open Database"}, "defect_in_r²SCAN": {"supercell_vectors_Å": [[9.193, 0.0, -2.953], [0.0, 4.596, -8.859], [4.596, 9.193, 0.0]], "the_16_nearest_atoms_from_the_guest_by_charge_Å": {"+4, not settled": [["O", -0.21, 1.27, 0.0], ["O", 0.11, -0.63, 1.13], ["O", 0.11, -0.62, -1.14], ["O", -2.16, -1.43, 0.03], ["O", 2.29, 0.96, -1.45], ["O", 2.31, 0.96, 1.48], ["Ti", -1.2, -2.32, 1.44], ["O", 2.56, -1.55, 0.01], ["Ti", -1.27, -2.31, -1.44], ["O", -2.47, 0.94, 1.44], ["O", -2.51, 0.94, -1.43], ["Ti", -1.14, 2.43, 1.56], ["Ti", 3.11, 0.18, 0.0], ["Ti", -1.23, 2.4, -1.57], ["O", -0.2, -3.13, 0.0], ["Ti", 1.27, 0.15, -2.89]], "+3, not settled": [["O", -0.21, 1.27, -0.01], ["O", 0.11, -0.63, 1.13], ["O", 0.1, -0.62, -1.13], ["O", -2.16, -1.44, 0.02], ["O", 2.31, 0.97, -1.42], ["O", 2.3, 0.96, 1.47], ["O", 2.56, -1.55, -0.02], ["Ti", -1.21, -2.34, 1.42], ["O", -2.48, 0.94, 1.42], ["Ti", -1.26, -2.32, -1.45], ["O", -2.5, 0.94, -1.45], ["Ti", -1.15, 2.43, 1.54], ["Ti", 1.22, 0.11, -2.87], ["Ti", 3.12, 0.18, -0.01], ["O", -0.19, -3.13, -0.02], ["Ti", -1.24, 2.41, -1.6]], "0, not settled": [["O", 0.79, -0.89, 0.71], ["O", 0.79, 0.99, -0.56], ["Ti", -0.25, -1.84, -0.91], ["Ti", -2.16, 0.33, 0.52], ["O", -1.92, -0.69, -1.13], ["O", -1.22, 2.03, 0.66], ["Ti", 2.4, 0.48, 0.7], ["O", -1.54, -0.48, 2.14], ["O", 0.72, -0.96, -2.4], ["O", 1.23, 1.35, 2.09], ["Ti", -0.22, -1.98, 2.2], ["O", -1.13, -2.69, 0.64], ["Ti", -0.3, 2.85, -0.83], ["O", 3.02, -0.4, -0.87], ["O", -1.11, 1.84, -2.33], ["Ti", 2.17, 0.33, -2.46]]}}}, "notes": {"on all the methods": ["Charges from +4 to 0 were calculated, in a supercell of 78 atoms whose images lie 9.7 Å apart. There, at one mean-value k-point, away from Γ, VASP relaxed 50 defect structures with PBEsol, and then, with r²SCAN, the best at each charge that the defect held. A relaxation stops, often at its first step in the second functional, once it is predicted to gain under 4 meV more in the first or 8 meV in the second (16 after its first step), and that gain is counted. One that runs out of steps may have up to 50 meV left. The size correction (after Kumagai and Oba) uses a static permittivity of over 200. Of the structures in PBEsol, 24 began from random places, at charges of +4 and 0, and four of these came to no usable end. Where PBEsol left other forms near the best there, the lowest few were relaxed in r²SCAN too. Last, four in PBEsol began from the best structure of a nearby charge. That stage found no clearly lower state that is counted. Since the first supercell's size can decide between close structures, one more of them, at a charge of +4, was relaxed in r²SCAN in a larger one too. No clearly lower state came of that.", "Only its likeliest places and some random ones were calculated, so a lower one may have been missed.", "A guest that takes a host atom's site, and leaves that atom between the others, can count as this defect too, but the search often misses such forms. The values aren't compared with those of the two as separate defects, which may cost less.", "Only the nearest neighbours are listed, so longer bonds may be left out.", "Every value leaves out spin–orbit coupling, which in r²SCAN hardly changes the host's gap.", "The host was relaxed with its symmetry kept. On a coarser k-mesh that both codes took, VASP's gap with the supercell's PAW files differs from our DFT code's in HSE06 by −0.077 eV (−2.3%), and in DD-RSH-CAM by −0.083 eV (−2.1%). The conduction-band bottom is set by our DFT code's gap, so depths below it from VASP's cells would change by as much against VASP's own.", "DD-RSH-CAM's share of exact exchange comes from the electronic permittivity in r²SCAN, and wasn't made self-consistent. Fitted to the screening in the random-phase approximation on r²SCAN's bands, its inverse range is 1.44 Å⁻¹.", "The search can still miss a lower structure. In 91 settled defects of a random sample, twelve further random starting structures at each charge that they held lowered the least energy at some Fermi level by over 0.1 eV in 11, in r²SCAN's first supercell. The median of those falls was 0.4 eV (17% of the gap), and the largest 1.9 eV. Counting unstable charges too, 27 of 424 states fell by over 0.1 eV. This record's values include no such further random structures.", "To scale any error here, 0.1 eV is 3% of this crystal's gap in HSE06. The tests and other runs of ours that the methods' notes cite mostly used earlier builds of the programs."], "on r²SCAN": ["Aligned by the mean electrostatic potential, HSE06's valence-band top lies 0.63 eV below r²SCAN's, and its conduction-band bottom 0.56 eV above r²SCAN's, whose gap is 2.19 eV with the supercell's settings. Unless it is said below, a deep level stays put while those edges move, so its depth changes by that edge's shift.", "With r²SCAN, VASP also relaxed the states that are stable or nearly so in a larger supercell, of 192 atoms whose images lie 13.0 Å apart, and corrected them likewise. That changed their energies by +0.47 eV at +4, +0.33 eV at +3 with the electron trapped, −0.12 eV at +2 and +0.03 eV at 0. The results include those changes, while the structures and the relaxation that follows a capture are the first cell's. Any other charge takes the change of the nearest one that was repeated without a trapped carrier. Counting from the valence-band top, the first cell alone gave (+4/+3) at 3.22 eV; (+3/0) unsettled at 3.36 eV. A still larger cell might move (+4/+3) and the formation energy by up to as much again, either way.", "At the level (+4/+3) the electron is localised on a single Ti (one with 6 O neighbours). Its energy is taken from the orbital that it fills, in the distorted cell with that orbital empty, since r²SCAN would spread it out, and moves with the conduction-band bottom from r²SCAN to HSE06. The level (+3/+2) isn't given: a further electron may well be held like the one before it, but this method can't show how deeply.", "At a charge of +4, it has 3 O at 1.30 Å, and one Ti atom has moved 1.9 Å away from it. At a charge of 0, it has 2 O at 1.38 Å. At a charge of +3 the defect has the localised electron. 77% of its orbital is on one Ti, with 6% on another Ti nearby. The first Ti's 6 bonds to O, of 1.87 to 2.24 Å, change by between −0.04 and +0.14 Å.", "At a charge of +2 it or the atoms near it can rearrange, but the best such structure that was found misses being stable by 0.27 eV where it comes nearest: it has 3 O at 1.36 Å.", "At a charge of +3 the defect can capture a hole from the valence-band top, which frees 3.09 eV. The atoms then move, by 1.2 amu^½ Å in mass-weighted distance, and give 0.77 eV to phonons, so the emission peaks at 2.32 eV. Of that relaxation, 0.36 eV is the correction for the cell's size, mostly for the ions' polarisation beyond it. The motion and its forces are only those within the cell. By the forces that set off that motion, the phonons' mean energy is 87 meV, and so the Huang–Rhys factor is 8.8. That makes the band 0.61 eV wide at half its height in the cold, and 0.63 eV at 300 K. The two states' parabolas cross 1.8 eV up, which is the classical barrier to capture without light. Any error in HSE06's gap passes into these energies. Stiff modes rule the phonons' mean energy, so the Huang–Rhys factor is a lower bound. In our tests of an earlier version of this method in GaN, emission peaks were 0.15 to 0.9 eV too low, or 4 to 26% of its gap.", "No run was made at a negative charge, since the search stops where PBEsol shows no level of the defect's own for more electrons, so such a state isn't ruled out.", "These further numbers aren't settled. By r²SCAN's own states, at +4, +2 and 0, without the trapped one, (+4/0) lies 0.16 eV below the conduction-band bottom.", "Whether a charge more negative than +2 is stable isn't known, since that turns on an energy that this method can't give.", "These numbers aren't settled, and are only for information. The charges that came out stable are +4, +3 and 0. With the Fermi level at the valence-band top, the formation energy came out at −1.23 eV or less at a charge of +2 and 5.18 eV at 0. A bound isn't a run's energy, but that of the next charge with a weakly bound carrier added. Counted from the valence-band top, the runs put the level (+3/0) at 3.26 eV.", "With the Fermi level less than 1.92 eV above the valence-band top its energy is below zero, so it would form until it had pushed the Fermi level back.", "In such a compound of Ti, HSE06's gap may be too wide as well as too narrow, and the levels' depths err with it. The edges' error also passes into the formation energies of charged states, and of those with a shallow or localised carrier.", "The chemical potentials rest on energies at 0 K in r²SCAN, by our DFT code, of the elements, the host and any competing phases, each relaxed within its symmetry and searched for lower magnetic states in small cells. Those phases were picked from lists of known and predicted crystals by earlier calculations and learned potentials' estimates, so one may have been missed. Unmeasured cells that seem to be only the host with a little of the guest weren't counted."], "on HSE06": ["Our DFT code then relaxed the perfect cell and four of the defect's structures in HSE06, on the same lattice. The perfect cell's atoms moved by up to 0.02 Å, which gained 0.06 eV, and the defect's structures were given the same moves beforehand. The valence-band top and the gap of 3.42 eV are HSE06's by our DFT code for the crystal's own cell, whose atoms were relaxed likewise, but on a k-mesh and with its symmetry kept. That widened the gap by 0.04 eV.", "At each structure's end our DFT code searched for a lower electronic state, with the net spin free. The atoms were held in that search, so it can miss a state that is lower only once they have moved. For the states that count it found none more than 0.03 eV lower.", "With r²SCAN, VASP also relaxed the states that are stable or nearly so in a larger supercell, of 192 atoms whose images lie 13.0 Å apart, and corrected them likewise. That changed their energies by +0.47 eV at +4, +0.33 eV at +3, −0.12 eV at +2 and +0.03 eV at 0. HSE06 wasn't run in that cell, and its energies at those charges are given the same changes. A still larger cell might move a level by up to as much again, either way. Any other charge takes the change of the nearest one that was repeated without a trapped carrier. Where its own electron is spread and not trapped, that state takes the change of the one without it.", "As the Fermi level rises through the gap, the defect's charge seems to go from +4 to +3, then +2, then +1, then 0. (+4/+3) lies 3.02 eV above the valence-band top and 0.40 eV below the conduction-band bottom. (+3/+2) isn't settled: at a charge of +2, a further electron may well be held like the one before it, but this method can't show by how much. (+2/+1) isn't settled: at a charge of +2, a further electron may well be held like the one before it, but this method can't show by how much. (+1/0) isn't settled: at a charge of +1, a further electron may well be held like the one before it, but this method can't show by how much. It isn't known whether the defect can turn negative.", "Counting from the valence-band top, the study from r²SCAN's energies, in HSE06's gap of 3.38 eV on r²SCAN's structure, has (+4/+3) at 3.09 eV; (+3/0) unsettled at 3.26 eV. That study's energy at a charge of +3 isn't plain r²SCAN's, whose self-interaction tends to spread a carrier. The trapped electron's energy is taken from its orbital, as calculated in the same structure without that carrier. Not all of that study's levels are settled.", "At a charge of +3, with one unpaired electron and 84% of the atoms' spin on one Ti, it has 3 O at 1.28 Å, and one Ti atom has moved 1.9 Å away from it. At a charge of +4, it has 3 O at 1.29 Å, and one Ti atom has moved 1.9 Å away from it.", "At a charge of 0 it can rearrange, but the best such structure that was found misses being stable by 0.70 eV where it comes nearest: it has 2 O at 1.39 Å.", "The defect's own relaxation in HSE06 gained 0.13 eV at +4, 0.16 eV at +3, 0.11 eV at +2 and 0.14 eV at 0.", "At a charge of +3 the defect can capture a hole from the valence-band top, which frees 3.02 eV. The atoms then move, by 1.7 amu^½ Å in mass-weighted distance, and give 1.07 eV to phonons, so the emission peaks at 1.95 eV. Of that relaxation, 0.39 eV is the correction for the cell's size, mostly for the ions' polarisation beyond it. The motion and its forces are only those within the cell. By the forces that set off that motion, the phonons' mean energy is 85 meV, and so the Huang–Rhys factor is 13. That makes the band 0.71 eV wide at half its height in the cold, and 0.73 eV at 300 K. The two states' parabolas cross 0.89 eV up, which is the classical barrier to capture without light. Any error in HSE06's gap passes into these energies. Stiff modes rule the phonons' mean energy, so the Huang–Rhys factor is a lower bound. This hybrid's light, as it's calculated here, wasn't checked against measurement.", "These further numbers aren't settled. By HSE06's own states, at +4, +3, +2 and 0, (+3/+2) lies 0.72 eV inside the conduction band.", "In such a compound of Ti, HSE06's gap may be too wide as well as too narrow, and the levels' depths err with it."], "on DD-RSH-CAM": ["Our DFT code then relaxed the perfect cell and four of the defect's structures in DD-RSH-CAM, on the same lattice. The perfect cell's atoms moved by up to 0.02 Å, which gained 0.12 eV, and the defect's structures were given the same moves beforehand. The valence-band top and the gap of 4.12 eV are DD-RSH-CAM's by our DFT code for the crystal's own cell, whose atoms were relaxed likewise, but on a k-mesh and with its symmetry kept. That widened the gap by 0.07 eV. DD-RSH-CAM's share of exact exchange falls from 100% at short range to 14% at long range, which is the inverse of the crystal's electronic permittivity, and is half way between at 0.3 Å. Where a band edge is made of d levels whose shell isn't full, DD-RSH-CAM's gap can be far too wide: by 1 to 3 eV in the monoxides from MnO to NiO (Liu et al., 2020, J. Phys.: Condens. Matter 32, 015502). In our tests it is 0.7 eV too wide in TiO₂, whose shell is empty, and in LiCoO₂, whose cobalt has no moment, it is 6.5 eV where HSE06 gives 4.2.", "At each structure's end our DFT code searched for a lower electronic state, with the net spin free. The atoms were held in that search, so it can miss a state that is lower only once they have moved. For the states that count it found none more than 0.03 eV lower.", "With r²SCAN, VASP also relaxed the states that are stable or nearly so in a larger supercell, of 192 atoms whose images lie 13.0 Å apart, and corrected them likewise. That changed their energies by +0.47 eV at +4, +0.33 eV at +3, −0.12 eV at +2 and +0.03 eV at 0. DD-RSH-CAM wasn't run in that cell, and its energies at those charges are given the same changes. A still larger cell might move a level by up to as much again, either way. Any other charge takes the change of the nearest one that was repeated without a trapped carrier. Where its own electron is spread and not trapped, that state takes the change of the one without it.", "As the Fermi level rises through the gap, the defect's charge seems to go from +4 to +3, then +2, then +1, then 0. (+4/+3) lies 3.16 eV above the valence-band top and 0.96 eV below the conduction-band bottom. (+3/+2) isn't settled: at a charge of +2, a further electron may well be held like the one before it, but this method can't show by how much. (+2/+1) isn't settled: at a charge of +2, a further electron may well be held like the one before it, but this method can't show by how much. (+1/0) isn't settled: at a charge of +1, a further electron may well be held like the one before it, but this method can't show by how much. It isn't known whether the defect can turn negative.", "Counting from the valence-band top, the study from r²SCAN's energies, in HSE06's gap of 3.4 eV, has (+4/+3) at 3.09 eV; (+3/0) unsettled at 3.26 eV. That puts (+4/+3) 0.29 eV below HSE06's conduction-band bottom. That study's energy at a charge of +3 isn't plain r²SCAN's, whose self-interaction tends to spread a carrier. The trapped electron's energy is taken from its orbital, as calculated in the same structure without that carrier. Not all of that study's levels are settled.", "At a charge of +3, with one unpaired electron and 87% of the atoms' spin on one Ti, it has 3 O at 1.28 Å, and one Ti atom has moved 1.9 Å away from it. At a charge of +4, it has 3 O at 1.28 Å, and one Ti atom has moved 1.9 Å away from it.", "At a charge of 0 it can rearrange, but the best such structure that was found misses being stable by 0.23 eV where it comes nearest: it has 2 O at 1.38 Å.", "The defect's own relaxation in DD-RSH-CAM gained 0.21 eV at +4, 0.29 eV at +3, 0.13 eV at +2 and 0.18 eV at 0.", "At a charge of +3 the defect can capture a hole from the valence-band top, which frees 3.16 eV. The atoms then move, by 1.8 amu^½ Å in mass-weighted distance, and give 1.23 eV to phonons, so the emission peaks at 1.92 eV. Of that relaxation, 0.41 eV is the correction for the cell's size, mostly for the ions' polarisation beyond it. The motion and its forces are only those within the cell. By the forces that set off that motion, the phonons' mean energy is 84 meV, and so the Huang–Rhys factor is 15. That makes the band 0.76 eV wide at half its height in the cold, and 0.79 eV at 300 K. The two states' parabolas cross 0.75 eV up, which is the classical barrier to capture without light. Any error in DD-RSH-CAM's gap passes into these energies. Stiff modes rule the phonons' mean energy, so the Huang–Rhys factor is a lower bound. This hybrid's light, as it's calculated here, wasn't checked against measurement.", "These further numbers aren't settled. By DD-RSH-CAM's own states, at +4, +3, +2 and 0, (+3/+2) lies 0.73 eV inside the conduction band."]}, "run_times": ["HSE06 single point, with a search for lower states, in our DFT code, 2 runs (78 to 79 atoms): 9 to 18 s each on one H200.", "HSE06 relaxation, with a search for lower states, in our DFT code, 5 runs (78 to 79 atoms): 19 to 30 s each on one H200.", "HSE06 band edges of the host in our DFT code (6 atoms): 11 s on 16 vCPUs (AMD EPYC).", "HSE06 relaxation of the host's own cell in our DFT code (6 atoms): 34 s on 8 vCPUs (Intel Xeon).", "HSE06 band edges of the host in our DFT code (6 atoms): 11 s on 8 vCPUs (AMD EPYC).", "DD-RSH-CAM single point, with a search for lower states, in our DFT code, 2 runs (78 to 79 atoms): 12 to 24 s each on one H200.", "DD-RSH-CAM relaxation, with a search for lower states, in our DFT code, 5 runs (78 to 79 atoms): 18 to 57 s each on one H200.", "DD-RSH-CAM band edges of the host in our DFT code (6 atoms): 13 s on 16 vCPUs (AMD EPYC).", "DD-RSH-CAM relaxation of the host's own cell in our DFT code (6 atoms): 21 s on 8 vCPUs (AMD EPYC).", "DD-RSH-CAM band edges of the host in our DFT code (6 atoms): 43 s on 8 vCPUs (Intel Xeon).", "HSE06 single point of a reference in our DFT code (4 atoms): 24 s on 8 vCPUs (AMD EPYC).", "r²SCAN single point, with a search for lower states, in our DFT code, 4 runs (78 to 79 atoms): 33 to 187 s each on 8 vCPUs (AMD EPYC, Intel Xeon).", "r²SCAN single point of a reference in our DFT code (4 atoms): 4 s on 8 vCPUs (AMD EPYC)."]}